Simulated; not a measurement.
{"step": "Ru(acac)(CO)2* → Ru(CO)2* + acac*", "abbreviations": {"acac": "acetylacetonate, C5H7O2"}, "face": "CsCl-type RuSi(110)", "about": "Part of a network of reactions for the thermal atomic layer deposition of RuSi on itself. The slab was cut from the crystal at rev-vdW-DF2's lattice (a = 2.931 Å), and is 6.3 Å thick, with its lowest 50% of atoms held and Ru and Si outermost. In rev-vdW-DF2 it had the lowest surface energy of 8 endings of 5 low-index faces that aren't polar, each in its smallest cell, at chemical potentials midway between those of the film's equilibria with its two neighbouring solids. In rev-vdW-DF2's tests of this slab with Cl, CO and an adatom, a finer k-mesh than the energies' moved an energy of adsorption by up to 0.03 eV (1.5%), a wider cell (where the site was the same) by 0.02 eV (1.1%), and more held layers by 0.04 eV (2.2%), where the percentages are of those energies' mean size. The film is taken to be this form of the crystal, though it may grow in another, or be amorphous.", "method": "Plane-wave PAW DFT in our DFT code. rev-vdW-DF2 made the structures and vibrations, from starts that learned potentials proposed, and r²SCAN+rVV10, optB88-vdW and RPBE are single points on those structures. optB88-vdW is close kin to rev-vdW-DF2, so their agreement shows little, and RPBE has no dispersion, so it binds large fragments too weakly. A star marks what is adsorbed. Each fragment is alone in its cell on a clean face, where a film that grows is crowded and rough. Energies are electronic, with no zero-point energy unless they say so. The slab is Ru56Si56, with its lowest 56 atoms held, in a cell of 1.70 nm² by 22.5 Å, with a dipole correction. Its k-mesh is 2×2 shifted for structures and 3×3 for energies, which are extrapolated from a Gaussian smearing of 0.2 eV. Each energy had a search for lower electronic states. rev-vdW-DF2's also tested for a magnet, and the other methods have spin only where it found one. Wavenumbers are with the slab held still, so by the reduced mass the stretch of a bond to one of its atoms is too low, by up to about half where that atom is much the lighter. Reactants and products are each at their lowest found, and apart, from runs that aren't among those timed here. Atoms count as bonded within 1.22 times the sum of their covalent radii plus 0.1 Å, and hollows of different stacking aren't told apart.", "search": "The learned potential PET-MAD began 32 scans, and refined the lowest, which it also tried at 24 other places. Another learned potential climbed from 32 copies of the lowest tops. DFT tried 2 of the lowest paths, and a lower one may exist. Moves between sites and conformers are taken to be faster than the step. One calculator jumped between all these structures, which is the likely cause of any warning on its trajectory's energy.", "known_errors": ["Against 15 barriers of small molecules on Ru, Rh, Ir and NiAl, derived from measurements (three are those of functionals that match molecular beams, one of them RPBE), the mean absolute error was 0.41 eV (46% of the mean size) in rev-vdW-DF2, 0.50 (55%) in r²SCAN+rVV10, 0.35 (39%) in optB88-vdW and 0.16 (18%) in RPBE. On average rev-vdW-DF2 put the 7 from the gas 0.56 eV (77%) too low, the 5 splittings on the surface 0.29 eV (31%) too low and the 3 recombinations 0.28 eV (22%) too high. In rev-vdW-DF2, 29 differences between them of over 0.2 eV (0.87 on average) were 58% off, and 86% had the right sign. So rev-vdW-DF2 missed our pass mark (0.2 eV and 25%, with differences under 50% off and 85% right in sign). RPBE met it. Trends between faces are barely tested. No measured case had a halogen, a precursor or a large ligand, or was on Mo or a silicide.", "In all 26 whole reactions that were checked against tabulated enthalpies (of metal halides, carbonyls and RuO₄), all four methods put the way from the gaseous precursor to the film too far uphill, by a mean 1.6 to 1.9 eV a molecule (47% to 57% of the mean size). Their spread doesn't show this error, and how it's shared among the steps is unknown.", "A random 162 steps were searched again on PET-MAD alone, about three times as hard and from another seed. In rev-vdW-DF2 its top was over 0.1 eV lower (about 14% of a typical barrier) in 24, and that much higher in 11. Only 10 of the lower ones were converged saddles that lead to the products, and those were at most 0.5 eV lower.", "As a test of the program alone, VASP made r²SCAN+rVV10 single points on the same structures for 1099 steps of smaller fragments without spin. Its barriers differed from our DFT code's by a mean 0.004 eV (0.6% of their mean size), and by at most 0.03."], "outcome": "The top is a saddle that was converged on DFT's forces, with a negative curvature along its mode. DFT relaxations from its two sides gave the structures before and after it. Those could stop at 0.05 eV/Å, so either may be a shelf and no true minimum. The saddle's mode hardly changes the reacting Ru–O distance, so it's mainly another motion, such as a turn, a slide or an approach to the slab.", "top_above_the_reactants_eV": {"rev-vdW-DF2": 1.45, "r²SCAN+rVV10": 1.61, "optB88-vdW": 1.43, "RPBE": 1.36, "range": "0.25 eV, 17% of their mean size (0.18 eV without RPBE)"}, "reaction_energy_eV": {"rev-vdW-DF2": 0.44, "r²SCAN+rVV10": 0.49, "optB88-vdW": 0.41, "RPBE": 0.26, "range": "0.23 eV, 58% of their mean size (0.08 eV without RPBE)", "signs": "agree"}, "rates": {"about": "By transition-state theory, at kT/h over the highest in free energy of the top and the two sides, with no tunnelling, diffusion or count of equivalent paths. Where two fragments meet, a constant is per site, and is to be multiplied by both coverages. The adsorbate's atoms vibrate harmonically on a rigid slab, with imaginary modes and those under 50 cm⁻¹ raised to that, which understates the entropy of what is loosely bound.", "°C": [200, 300, 400], "forward": {"rev-vdW-DF2_zero_point_change_to_the_top_eV": -0.05, "rev-vdW-DF2_prefactor_over_the_top_at_300_°C_per_s": "1.1e+13", "log10_rate_constant_per_s": {"rev-vdW-DF2": [-1.9, 0.7, 2.6], "r²SCAN+rVV10": [-3.6, -0.6, 1.4], "optB88-vdW": [-1.7, 0.9, 2.7], "RPBE": [-1.0, 1.5, 3.3], "range": [2.6, 2.1, 1.9], "range_without_RPBE": [1.9, 1.5, 1.3]}}, "backward": {"rev-vdW-DF2_zero_point_change_to_the_top_eV": -0.02, "rev-vdW-DF2_prefactor_over_the_top_at_300_°C_per_s": "3.6e+12", "log10_rate_constant_per_s": {"rev-vdW-DF2": [2.0, 3.8, 5.1], "r²SCAN+rVV10": [0.8, 2.9, 4.3], "optB88-vdW": [1.9, 3.8, 5.1], "RPBE": [1.0, 3.1, 4.5], "range": [1.2, 0.9, 0.8], "range_without_RPBE": [1.2, 0.9, 0.8]}}}, "in_rev-vdW-DF2": {"apart": {"Ru(acac)(CO)2*": "Ru to 2 Ru and 1 Si; C to 1 Ru (×3)", "Ru(CO)2*": "Ru to 2 Ru and 2 Si; C to 1 Ru", "acac*": "O to 1 Ru; C to 1 Ru (×2); O to 1 Si"}, "along_the_path": {"before": {"eV_against_the_top_on_the_structures_mesh": -0.7, "parting_Ru1–O7_Å": 2.11, "bonded": "Ru to 2 Ru and 2 Si; C to 1 Ru (×3); O to 1 Si"}, "top": {"eV_against_the_top_on_the_structures_mesh": 0.0, "parting_Ru1–O7_Å": 3.31, "bonded": "Ru to 2 Ru and 1 Si; C to 1 Ru (×3); O to 1 Si; O to 1 Ru"}, "after": {"eV_against_the_top_on_the_structures_mesh": -0.21, "parting_Ru1–O7_Å": 3.46, "bonded": "Ru to 2 Ru and 1 Si; C to 1 Ru (×4); O to 1 Si; O to 1 Ru"}}, "at_the_top": {"bonds_to_the_slab_Å": {"Ru1–Si(s)": [2.26], "Ru1–Ru(s)": [2.8, 2.94], "C6–Ru(s)": [2.35], "O7–Si(s)": [1.75], "C8–Ru(s)": [2.25], "O15–Ru(s)": [2.19], "C16–Ru(s)": [2.05]}, "own_bonds_Å": {"C2–C6": 1.51, "C6–O7": 1.39, "C6–C8": 1.45, "C8–C10": 1.47, "C10–C11": 1.5, "C10–O15": 1.25, "Ru1–C16": 2.0, "C16–O17": 1.19, "Ru1–C18": 1.86, "C18–O19": 1.17}, "bader_charge_e": -1.53, "bader_charges_e": {"Ru1": 0.08, "C2": 0.03, "C6": 0.45, "O7": -1.3, "C8": -0.13, "C10": 0.86, "C11": 0.0, "O15": -1.12, "C16": 0.74, "O17": -1.09, "C18": 0.81, "O19": -1.1}, "work_function_eV": {"clean": 5.13, "with_it": 4.64}, "d_band_centre_of_the_bonded_atoms_when_clean_eV": -1.32, "largest_move_of_a_slab_atom_Å": 0.43, "wavenumbers_cm-1": "97i 37 55 81 90 91 107 108 120 136 159 184 198 211 225 235 248 268 333 358 381 393 438 442 477 498 505 580 610 640 794 882 928 960 987 992 1004 1116 1185 1237 1330 1350 1362 1402 1404 1413 1431 1551 1769 1873 2919 2938 2984 2996 3027 3040 3062", "structure_Å": "Ru1 0.00 0.00 1.90; C2 3.65 4.20 2.94; H3 3.88 5.27 2.90; H4 4.52 3.62 2.59; H5 3.47 3.91 3.99; C6 2.40 3.86 2.16; O7 2.17 2.50 2.11; C8 1.29 4.79 2.22; H9 1.55 5.74 2.68; C10 -0.01 4.28 2.65; C11 -0.59 4.86 3.91; H12 -0.82 5.93 3.71; H13 -1.51 4.34 4.19; H14 0.14 4.85 4.73; O15 -0.65 3.37 2.07; C16 1.92 -0.53 2.03; O17 2.57 -0.74 3.00; C18 -0.62 -1.68 2.41; O19 -0.96 -2.58 3.08; Si(s) -0.59 0.49 -0.23; Ru(s) 2.00 -0.43 -0.01; Ru(s) -0.42 -2.11 -0.11; Ru(s) 1.88 4.73 0.05; Si(s) 1.97 2.10 0.43; Ru(s) -0.39 2.91 -0.06"}}, "notes": ["Whatever has over nine atoms other than H is in a wider cell than the rest. Each energy is taken against its own cell's clean slab."], "run_times": ["a search for a fragment's poses with the learned potential PET-MAD (131 atoms): 1,262 s on 16 vCPUs (Intel Xeon).", "a search for a step's saddles with the learned potential PET-MAD (131 atoms): 2,484 s on 16 vCPUs (AMD EPYC).", "rev-vdW-DF2 search for a saddle and its ends in our DFT code, with the learned potential PET-MAD choosing the steps, 2 runs (131 atoms): 3,089 to 3,752 s each on 16 vCPUs (Intel Xeon).", "rev-vdW-DF2 relaxation of a slab in our DFT code (112 atoms): 51 s on 16 vCPUs (AMD EPYC).", "rev-vdW-DF2 single point on a slab in our DFT code, with a search for lower electronic states, 3 runs (112 to 131 atoms): 380 to 453 s each on 16 vCPUs (AMD EPYC, Intel Xeon).", "r²SCAN+rVV10 single point on a slab in our DFT code, with a search for lower electronic states, 2 runs (112 to 131 atoms): 589 to 786 s each on 16 vCPUs (Intel Xeon).", "optB88-vdW single point on a slab in our DFT code, with a search for lower electronic states, 2 runs (112 to 131 atoms): 219 to 270 s each on 16 vCPUs (Intel Xeon).", "RPBE single point on a slab in our DFT code, with a search for lower electronic states, 2 runs (112 to 131 atoms): 64 to 78 s each on 16 vCPUs (AMD EPYC).", "searches for saddles and their ends with a learned potential, and not DFT (131 atoms): 30 s on one shared H100.", "rev-vdW-DF2 force constants of an adsorbate by finite differences in our DFT code, 4 runs (131 atoms): 711 to 2,147 s each on 16 vCPUs (AMD EPYC, Intel Xeon)."]}